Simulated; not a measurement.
{"formula": "Mg6AuBi2", "space_group": "P-62m", "property": "relaxed structure and formation energy", "method": {"name": "r²SCAN", "program": "dft", "known_error": "On compounds other than oxides and halides in our tests, it missed measured formation enthalpies by 0.06 eV per atom and volumes by 1.6% on average. Its competing phases and elements may have used any of our builds. Put on one zero, their energies agreed within 0.13 meV per atom in nine of ten, but about one magnetic run in fifty ended in another state."}, "notes": ["A learned potential took the relaxation's first steps, and DFT finished it. No distortion of lower symmetry was looked for, except any that an order of spins or orbitals brings, so the crystal may be unstable against one.", "The values with spin–orbit coupling rest on a further run, with no atom moved. All the others leave it out.", "The hull is built from a list of measured and predicted phases of these elements, in the same method. Most of those were relaxed by a learned potential and then loosely by DFT, which in a few left the potential's cell as it was.", "In our tests the cohesive energies of 22 transition metals missed by 0.4 eV per atom on average, and a compound carries its elements' errors in proportion.", "Without spin–orbit coupling, which lowers free atoms of Tl, Pb, Bi and Po, the cohesive energy is too high.", "The states at the Fermi level are averaged over about 0.1 eV.", "A label such as Mg1 counts that element's sites, in the structure's order.", "The formation energy is relative to hcp Mg, fcc Au and rhombohedral Bi.", "Our list of phases has no other structure of this formula, so none was compared."], "structure": {"cell": {"a": 7.615, "c": 4.187}, "sites": [["Mg", "3f", 0.3662, 0, 0], ["Mg", "3g", 0.7643, 0, 0.5], ["Au", "1a", 0, 0, 0], ["Bi", "2d", "1/3", "2/3", 0.5]], "relaxed_in": "r²SCAN", "before_relaxation": {"source": "a calculated one from the Alexandria database", "space_group": "P-62m", "cell": {"a": 7.744, "c": 4.149}, "sites": [["Mg", "3f", 0.3671, 0, 0], ["Mg", "3g", 0.7616, 0, 0.5], ["Au", "1a", 0, 0, 0], ["Bi", "2d", "1/3", "2/3", 0.5]]}}, "values": {"formation_energy_eV_per_atom": -0.358, "energy_above_hull_meV_per_atom": 15, "cohesive_energy_eV_per_atom": 2.39, "band_gap_eV": 0.0, "states_at_fermi_level_per_eV_per_atom": 0.18, "unenhanced_sommerfeld_coefficient_mJ_per_K2_per_mol_of_atoms": 0.43, "density_g_per_cm3": 6.01, "volume_Å3_per_atom": 23.37, "magnetic_order": "none", "formation_energy_with_spin_orbit_eV_per_atom": -0.355, "band_gap_with_spin_orbit_eV": 0.0, "states_at_fermi_level_with_spin_orbit_per_eV_per_atom": 0.16, "dimensions_of_bonding": 3, "is_polar": false, "nearest_neighbours_Å": {"Mg–Au": 2.76, "Mg–Bi": 2.98}, "neighbours": {"Mg1": "1 Au at 2.79 Å, 4 Bi at 3.20 Å and 4 Mg at 3.22 Å", "Mg2": "2 Au at 2.76 Å, 2 Bi at 2.98 Å and 6 Mg (2 at 3.11 and 4 at 3.22 Å)", "Au": "9 Mg (6 at 2.76 and 3 at 2.79 Å) [tricapped trigonal prism]", "Bi": "9 Mg (3 at 2.98 and 6 at 3.20 Å)"}, "lowest_mixture_of_other_formulas": [{"formula": "Mg3Bi2", "space_group": "Ia-3", "share_of_atoms": 0.556, "formation_energy_eV_per_atom": -0.324, "structure_is_from": "the Materials Project"}, {"formula": "Mg3Au", "space_group": "P6_3cm", "share_of_atoms": 0.444, "formation_energy_eV_per_atom": -0.434, "structure_is_from": "the Materials Project"}], "energy_above_that_mixture_meV_per_atom": 15}, "notes_on_the_results": {"notes": ["The relaxed crystal is itself among the listed phases, one from Alexandria.", "No moments survive from a start with parallel spins."]}, "run_times": {"relaxation_and_ground_state": ["The learned potential PET-MAD, first guess at the structure, which DFT may not use (9 atoms): 14 s on 4 vCPUs (AMD EPYC).", "r²SCAN single point, 4 runs (9 atoms): from 9 s (54 k-points, spin-polarised) to 21 s (588 k-points) on 4 vCPUs (AMD EPYC), summing to 52 s.", "r²SCAN relaxation (9 atoms, 225 k-points, 5 steps): 24 s on 4 vCPUs (AMD EPYC).", "r²SCAN single point with band energies (9 atoms, 250 k-points, bands at 120 k-points): 12 s on 16 vCPUs (AMD EPYC).", "r²SCAN single point with density of states (9 atoms, 112 k-points, 896-point k-mesh for the density of states): 15 s on 4 vCPUs (AMD EPYC).", "r²SCAN+SOC single point with density of states (9 atoms, 112 k-points, 896-point k-mesh for the density of states): 21 s on 16 vCPUs (AMD EPYC).", "Together these used 16 vCPU-minutes."]}}